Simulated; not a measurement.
{"formula": "C6H14ClEuN10O7", "space_group": "P-1", "property": "electric field gradients and quadrupole couplings", "method": {"name": "r²SCAN+rVV10", "program": "dft", "known_error": "In our tests on 74 crystals, none a known magnet or with a U, 83 quadrupole couplings lay typically 10% from the measured ones, but small ones can be far off, and in four salts with nearly degenerate d orbitals Fe's Mössbauer splittings were mostly 1.6 to 3 times too large."}, "notes": ["The gradients are for atoms at rest. Vzz is the tensor's principal value of largest size. A coupling is the size of eQVzz/h, for the isotope's tabulated quadrupole moment Q (Stone, IAEA, INDC(NDS)-0833, 2021). A site's number counts its element's sites in the structure's order.", "Spin–orbit coupling is left out, which can move the gradients at and beside Eu. In our tests it moved some heavy elements' by next to nothing, and Bi's in Bi₂Se₃ by over half.", "The gradients are those of the magnetic state, whose order, uneven filling of the orbitals or slight distortion can give a site a gradient or an asymmetry that the structure's symmetry forbids. Where it makes a site's atoms differ, the largest is given. An NQR line leaves out the hyperfine field of that order, which would split it.", "Our tests had no ²H, and no ¹⁴N in a molecule. Where water or a CH₃, NH₃ or NH₄ group turns, a measured coupling is an average, and can be far smaller.", "The remaining notes are on the crystal's structure and ground state.", "r²SCAN puts Eu's filled 4f levels too high, which narrows the gap of a compound of divalent Eu or closes it, and its volume can be 5% too small. It also binds trivalent Eu too weakly, by about 0.6 eV for each Eu atom beyond its usual error, in our test against measurement.", "Beside the open 4f shell of trivalent Ce, Eu or Yb, the gap in r²SCAN+rVV10 usually opens at the 4f levels, and was 4 to 8 times too narrow in our tests on five oxides.", "r²SCAN+rVV10 can choose the wrong magnetic order, or give one to a crystal that really has none."], "caution": "Some of these results are doubtful; see the notes after them.", "structure": {"cell": {"a": 9.077, "b": 10.039, "c": 9.875, "alpha": 61.51, "beta": 76.56, "gamma": 86.47}, "sites": [["Eu", "2i", 0.1516, 0.1177, 0.0344], ["C", "2i", 0.0841, 0.2303, 0.722], ["C", "2i", 0.1074, 0.2738, 0.5478], ["C", "2i", 0.2273, 0.84, 0.9235], ["C", "2i", 0.2486, 0.5204, 0.8998], ["C", "2i", 0.3604, 0.7467, 0.8997], ["C", "2i", 0.3652, 0.4093, 0.4256], ["O", "2i", 0.0011, 0.1128, 0.8217], ["O", "2i", 0.0604, 0.1096, 0.2926], ["O", "2i", 0.0968, 0.7913, 0.9402], ["O", "2i", 0.1535, 0.3067, 0.76], ["O", "2i", 0.2635, 0.9602, 0.9203], ["O", "2i", 0.3168, 0.9446, 0.2087], ["O", "2i", 0.4185, 0.1938, 0.9], ["N", "2i", 0.1663, 0.5463, 0.3874], ["N", "2i", 0.2161, 0.5877, 0.7559], ["N", "2i", 0.2125, 0.4033, 0.4485], ["N", "2i", 0.2293, 0.3731, 0.0046], ["N", "2i", 0.2876, 0.3556, 0.1263], ["N", "2i", 0.287, 0.6335, 0.3298], ["N", "2i", 0.3167, 0.5895, 0.9591], ["N", "2i", 0.3383, 0.483, 0.1019], ["N", "2i", 0.4132, 0.5551, 0.3508], ["N", "2i", 0.4495, 0.2884, 0.4741], ["H", "2i", -0.0005, 0.2993, 0.5132], ["H", "2i", 0.0459, 0.9195, 0.6512], ["H", "2i", 0.1228, 0.0698, 0.3705], ["H", "2i", 0.1518, 0.1773, 0.5319], ["H", "2i", 0.1615, 0.5179, 0.7333], ["H", "2i", 0.1873, 0.6973, 0.7126], ["H", "2i", 0.321, 0.9533, 0.3024], ["H", "2i", 0.2944, 0.8348, 0.2494], ["H", "2i", 0.4125, 0.7985, 0.7729], ["H", "2i", 0.4517, 0.292, 0.8046], ["H", "2i", 0.4445, 0.7509, 0.9605], ["H", "2i", 0.4077, 0.1867, 0.4964], ["H", "2i", 0.4717, 0.1178, 0.8763], ["H", "2i", 0.437, 0.6904, 0.5681], ["Cl", "2i", 0.2802, 0.9624, 0.5211]], "relaxed_in": "r²SCAN+rVV10", "starting_structure": "a measured one from the Crystallography Open Database"}, "values": {"sites": {"Eu": {"Vzz_1e21_V_per_m2": null}, "C1": {"Vzz_1e21_V_per_m2": 3.84, "asymmetry": 0.32}, "C2": {"Vzz_1e21_V_per_m2": 3.57, "asymmetry": 0.37}, "C3": {"Vzz_1e21_V_per_m2": 3.81, "asymmetry": 0.28}, "C4": {"Vzz_1e21_V_per_m2": -1.41, "asymmetry": 0.72}, "C5": {"Vzz_1e21_V_per_m2": 3.84, "asymmetry": 0.34}, "C6": {"Vzz_1e21_V_per_m2": -1.57, "asymmetry": 0.71}, "O1": {"Vzz_1e21_V_per_m2": -11.5, "asymmetry": 0.85, "isotope": "17O", "quadrupole_coupling_size_MHz": 7.14, "highest_NQR_line_MHz": 1.93}, "O2": {"Vzz_1e21_V_per_m2": -14.4, "asymmetry": 0.75, "isotope": "17O", "quadrupole_coupling_size_MHz": 8.94, "highest_NQR_line_MHz": 2.46}, "O3": {"Vzz_1e21_V_per_m2": -11.6, "asymmetry": 0.68, "isotope": "17O", "quadrupole_coupling_size_MHz": 7.19, "highest_NQR_line_MHz": 2.01}, "O4": {"Vzz_1e21_V_per_m2": -11.7, "asymmetry": 0.55, "isotope": "17O", "quadrupole_coupling_size_MHz": 7.26, "highest_NQR_line_MHz": 2.07}, "O5": {"Vzz_1e21_V_per_m2": -12.4, "asymmetry": 0.63, "isotope": "17O", "quadrupole_coupling_size_MHz": 7.71, "highest_NQR_line_MHz": 2.17}, "O6": {"Vzz_1e21_V_per_m2": -12.3, "asymmetry": 0.86, "isotope": "17O", "quadrupole_coupling_size_MHz": 7.6, "highest_NQR_line_MHz": 2.06}, "O7": {"Vzz_1e21_V_per_m2": -13.9, "asymmetry": 0.76, "isotope": "17O", "quadrupole_coupling_size_MHz": 8.61, "highest_NQR_line_MHz": 2.37}, "N1": {"Vzz_1e21_V_per_m2": -8.43, "asymmetry": 0.86, "isotope": "14N", "quadrupole_coupling_size_MHz": 4.17, "highest_NQR_line_MHz": 4.02}, "N2": {"Vzz_1e21_V_per_m2": -8.73, "asymmetry": 0.39, "isotope": "14N", "quadrupole_coupling_size_MHz": 4.32, "highest_NQR_line_MHz": 3.66}, "N3": {"Vzz_1e21_V_per_m2": -7.96, "asymmetry": 0.37, "isotope": "14N", "quadrupole_coupling_size_MHz": 3.93, "highest_NQR_line_MHz": 3.31}, "N4": {"Vzz_1e21_V_per_m2": 7.1, "asymmetry": 0.7, "isotope": "14N", "quadrupole_coupling_size_MHz": 3.51, "highest_NQR_line_MHz": 3.25}, "N5": {"Vzz_1e21_V_per_m2": -9.46, "asymmetry": 0.42, "isotope": "14N", "quadrupole_coupling_size_MHz": 4.68, "highest_NQR_line_MHz": 4.0}, "N6": {"Vzz_1e21_V_per_m2": -8.43, "asymmetry": 0.53, "isotope": "14N", "quadrupole_coupling_size_MHz": 4.16, "highest_NQR_line_MHz": 3.67}, "N7": {"Vzz_1e21_V_per_m2": -7.45, "asymmetry": 0.37, "isotope": "14N", "quadrupole_coupling_size_MHz": 3.68, "highest_NQR_line_MHz": 3.11}, "N8": {"Vzz_1e21_V_per_m2": -8.76, "asymmetry": 0.81, "isotope": "14N", "quadrupole_coupling_size_MHz": 4.33, "highest_NQR_line_MHz": 4.12}, "N9": {"Vzz_1e21_V_per_m2": 7.41, "asymmetry": 0.8, "isotope": "14N", "quadrupole_coupling_size_MHz": 3.66, "highest_NQR_line_MHz": 3.48}, "N10": {"Vzz_1e21_V_per_m2": -8.94, "asymmetry": 0.33, "isotope": "14N", "quadrupole_coupling_size_MHz": 4.42, "highest_NQR_line_MHz": 3.68}, "H1": {"Vzz_1e21_V_per_m2": 2.77, "asymmetry": 0.09, "isotope": "2H", "quadrupole_coupling_size_MHz": 0.192, "highest_NQR_line_MHz": 0.148}, "H2": {"Vzz_1e21_V_per_m2": 3.64, "asymmetry": 0.13, "isotope": "2H", "quadrupole_coupling_size_MHz": 0.252, "highest_NQR_line_MHz": 0.197}, "H3": {"Vzz_1e21_V_per_m2": 3.65, "asymmetry": 0.14, "isotope": "2H", "quadrupole_coupling_size_MHz": 0.253, "highest_NQR_line_MHz": 0.198}, "H4": {"Vzz_1e21_V_per_m2": 2.55, "asymmetry": 0.08, "isotope": "2H", "quadrupole_coupling_size_MHz": 0.176, "highest_NQR_line_MHz": 0.136}, "H5": {"Vzz_1e21_V_per_m2": 3.4, "asymmetry": 0.18, "isotope": "2H", "quadrupole_coupling_size_MHz": 0.235, "highest_NQR_line_MHz": 0.187}, "H6": {"Vzz_1e21_V_per_m2": 3.48, "asymmetry": 0.19, "isotope": "2H", "quadrupole_coupling_size_MHz": 0.24, "highest_NQR_line_MHz": 0.192}, "H7": {"Vzz_1e21_V_per_m2": 3.6, "asymmetry": 0.11, "isotope": "2H", "quadrupole_coupling_size_MHz": 0.249, "highest_NQR_line_MHz": 0.193}, "H8": {"Vzz_1e21_V_per_m2": 2.96, "asymmetry": 0.11, "isotope": "2H", "quadrupole_coupling_size_MHz": 0.204, "highest_NQR_line_MHz": 0.159}, "H9": {"Vzz_1e21_V_per_m2": 2.65, "asymmetry": 0.09, "isotope": "2H", "quadrupole_coupling_size_MHz": 0.183, "highest_NQR_line_MHz": 0.141}, "H10": {"Vzz_1e21_V_per_m2": 3.27, "asymmetry": 0.15, "isotope": "2H", "quadrupole_coupling_size_MHz": 0.226, "highest_NQR_line_MHz": 0.178}, "H11": {"Vzz_1e21_V_per_m2": 2.59, "asymmetry": 0.09, "isotope": "2H", "quadrupole_coupling_size_MHz": 0.179, "highest_NQR_line_MHz": 0.138}, "H12": {"Vzz_1e21_V_per_m2": 3.43, "asymmetry": 0.19, "isotope": "2H", "quadrupole_coupling_size_MHz": 0.237, "highest_NQR_line_MHz": 0.189}, "H13": {"Vzz_1e21_V_per_m2": 3.92, "asymmetry": 0.12, "isotope": "2H", "quadrupole_coupling_size_MHz": 0.271, "highest_NQR_line_MHz": 0.211}, "H14": {"Vzz_1e21_V_per_m2": 3.54, "asymmetry": 0.17, "isotope": "2H", "quadrupole_coupling_size_MHz": 0.244, "highest_NQR_line_MHz": 0.193}, "Cl": {"Vzz_1e21_V_per_m2": -1.32, "asymmetry": 0.87, "Vzz_axis": "at 81° to the line to its nearest atom, an H", "isotope": "35Cl", "quadrupole_coupling_size_MHz": 2.62, "highest_NQR_line_MHz": 1.46}}}, "ground_state": {"method": "r²SCAN+rVV10", "program": "dft", "energy_above_hull_meV_per_atom": 187, "magnetic_order": "antiferromagnetic"}, "notes_on_the_results": {"notes": ["In 10²¹ V/m², Vzz comes out as +12.7 (asymmetry 0.26) at Eu. That isn't given as a value, since the f shell isn't half full, and this calculation can't be relied on for which of its orbitals are filled.", "By Löwdin's projections, Cl's p orbital along the axis of Vzz holds 1.90 electrons, and the two across it 1.87 each on average. These counts move charge from anions to cations, so they compare only between sites with like neighbours, and to about 0.03 electron. In our tests an imbalance of under 0.2 electron followed the gradient poorly.", "Where the asymmetry is near 1, Vzz's sign and axis say little.", "The remaining notes are on the crystal's structure and ground state.", "Its volume ends 6% smaller than in the measured structure from which it began. The calculation leaves out thermal and zero-point expansion.", "Its Eu has a moment of about 6 μB, which marks it as trivalent, or nearly so. The real trivalent ion has no moment in its ground state, since its orbital moment, which is left out here, cancels its spin. r²SCAN+rVV10 also puts its one empty majority-spin 4f level at or just above the Fermi level, which closes any real gap or makes it far too narrow."]}, "run_times": {"this_property": ["r²SCAN+rVV10 single point with electric field gradients (78 atoms, 60 k-points, spin-polarised): 9.6 min on 16 vCPUs (Intel Xeon).", "r²SCAN+rVV10 single point (78 atoms, 60 k-points, spin-polarised): 9.9 min on 16 vCPUs (AMD EPYC).", "Together these used 5.2 vCPU-hours."]}}